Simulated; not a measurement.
{"formula": "Sr2Pd3Ga4Ge", "space_group": "P-4m2", "property": "Bader charges", "method": {"name": "r²SCAN, with Bader's analysis of the density", "program": "our DFT code", "known_error": "In our tests on over 100 crystals, our DFT code's and VASP's mean charges of an element differed by 0.01 e in the median, and by about 0.3 e at most, in perchlorates, where our DFT code's match a calculation with all the electrons."}, "notes": ["Sites are numbered by element in the order of the structure's list, and are given only where an element's atoms differ by 0.05 e or more.", "A Bader charge is not an oxidation state: in a salt it's usually smaller, and in an alloy it also counts how the atoms share the space.", "Our own script averages the atoms' charges, and gives any maximum of the density on a bond between two like atoms of a non-metal or metalloid to those atoms.", "Electrons between the atoms, as in an electride, count as an atom's unless the density has a maximum there."], "structure": {"cell": {"a": 4.352, "c": 10.636}, "sites": [["Sr", "2g", 0, 0.5, 0.2497], ["Pd", "1a", 0, 0, 0], ["Pd", "2g", 0, 0.5, 0.6252], ["Ga", "1c", 0.5, 0.5, 0.5], ["Ga", "1d", 0, 0, 0.5], ["Ga", "2g", 0, 0.5, 0.8642], ["Ge", "1b", 0.5, 0.5, 0]], "relaxed_in": "r²SCAN", "starting_structure": "a calculated one from the Alexandria database"}, "values": {"mean_charges_e": {"Sr": 1.4, "Pd": -0.95, "Ga": 0.14, "Ge": -0.49}, "charges_of_unlike_sites_e": {"Pd1": -0.75, "Pd2": -1.05, "Ga1": 0.23, "Ga2": 0.22, "Ga3": 0.05}, "mean_basin_volumes_Å3": {"Sr": 18.5, "Pd": 23.7, "Ga": 17.8, "Ge": 22.3}}, "ground_state": {"method": "r²SCAN", "program": "our DFT code", "energy_above_hull_meV_per_atom": 53, "magnetic_order": "none"}, "run_times": {"this_property": ["Our DFT code, r²SCAN single point with Bader charges (10 atoms, 432 k-points): 48 s on 4 vCPUs (AMD EPYC)."]}}